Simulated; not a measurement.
{"formula": "CdSe2", "space_group": "Pa-3", "property": "electric field gradients and quadrupole couplings", "method": {"name": "r²SCAN+rVV10", "program": "dft", "known_error": "In our tests on 74 crystals, 83 quadrupole couplings of various elements lay typically 10% from the measured ones, and within 25% four times in five, though small ones can be far off."}, "notes": ["The gradients are for atoms at rest. Vzz is the tensor's principal value of largest size."], "caution": "The crystal's structure or ground state is in some doubt; see the notes after the results.", "values": {"sites": {"Cd": {"Vzz_1e21_V_per_m2": 1.2, "asymmetry": 0.0, "Vzz_axis": "along ⟨111⟩"}, "Se": {"Vzz_1e21_V_per_m2": 50.6, "asymmetry": 0.0}}}, "structure": {"cell": {"a": 6.639}, "sites": [["Cd", "4a", 0, 0, 0], ["Se", "8c", 0.397, 0.397, 0.397]], "relaxed_in": "r²SCAN+rVV10", "starting_structure": "a calculated one from the Materials Project"}, "ground_state": {"method": "r²SCAN+rVV10", "program": "dft", "energy_above_hull_meV_per_atom": 18, "magnetic_order": "none"}, "notes_on_the_results": {"notes": ["Among the atoms of Cd, Vzz lies along 4 different directions.", "The remaining notes are on the crystal's structure and ground state.", "At its size, the gap in r²SCAN+rVV10 is typically 20 to 40% too narrow, by our tests, and can be under half the real one."]}, "run_times": {"this_property": ["r²SCAN+rVV10 single point with electric field gradients (12 atoms, 128 k-points): 13 s on 4 vCPUs (AMD EPYC)."]}}